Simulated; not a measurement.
{"formula": "Mg6AuIn", "space_group": "P4/mmm", "property": "Bader charges", "method": {"name": "r²SCAN, with Bader's analysis of the density", "program": "our DFT code", "known_error": "In our tests on over 100 crystals, our DFT code's and VASP's mean charges of an element differed by 0.01 e in the median, and by about 0.3 e at most, in perchlorates, where our DFT code's match a calculation with all the electrons."}, "notes": ["Sites are numbered by element in the order of the structure's list, and are given only where an element's atoms differ by 0.05 e or more.", "A Bader charge is not an oxidation state: in a salt it's usually smaller, and in an alloy it also counts how the atoms share the space.", "Our own script averages the atoms' charges, and gives any maximum of the density on a bond between two like atoms of a non-metal or metalloid to those atoms.", "Electrons between the atoms, as in an electride, count as an atom's unless the density has a maximum there.", "The values leave out spin–orbit coupling."], "values": {"mean_charges_e": {"Mg": 1.25, "Au": -4.42, "In": -3.06}, "charges_of_unlike_sites_e": {"Mg1": 1.06, "Mg2": 1.22, "Mg3": 1.3}, "mean_basin_volumes_Å3": {"Mg": 9.4, "Au": 56.0, "In": 51.5}}, "structure": {"cell": {"a": 4.396, "c": 8.477}, "sites": [["Mg", "1a", 0, 0, 0], ["Mg", "1b", 0, 0, 0.5], ["Mg", "4i", 0, 0.5, 0.2344], ["Au", "1c", 0.5, 0.5, 0], ["In", "1d", 0.5, 0.5, 0.5]], "relaxed_in": "r²SCAN", "starting_structure": "a calculated one from the Alexandria database"}, "ground_state": {"method": "r²SCAN", "program": "our DFT code", "energy_above_hull_meV_per_atom": 56, "magnetic_order": "none"}, "run_times": {"this_property": ["Our DFT code, r²SCAN single point with Bader charges (8 atoms, 512 k-points): 35 s on 4 vCPUs (Intel Xeon)."]}}